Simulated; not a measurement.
{"formula": "BaYMnSe4", "space_group": "P-1", "property": "relaxed structure and formation energy", "method": {"name": "r²SCAN+rVV10", "program": "dft"}, "notes": ["A learned potential took the relaxation's first steps, and DFT finished it. No distortion of lower symmetry was looked for, except any that an order of spins or orbitals brings, so the crystal may be unstable against one.", "The hull is built from a list of measured and predicted phases of these elements, in the same method. Most of those were relaxed by a learned potential and then loosely by DFT, which in a few left the potential's cell as it was.", "In our tests the cohesive energies of 22 transition metals missed by 0.4 eV per atom on average, and a compound carries its elements' errors in proportion.", "A label such as Se1 counts that element's sites, in the structure's order.", "Our list of phases has no other structure of this formula, so none was compared.", "Its gap is called direct or indirect in the zone of the magnetic cell, which is twice as large as the crystal's primitive cell and folds its bands.", "Without a U, the gap in r²SCAN+rVV10 of a compound with moments on an open d shell can be several times too narrow.", "r²SCAN+rVV10 can choose the wrong magnetic order, or give one to a crystal that really has none."], "structure": {"cell": {"a": 6.173, "b": 7.076, "c": 8.938, "alpha": 107.71, "beta": 90.03, "gamma": 91.77}, "sites": [["Ba", "2i", 0.2494, 0.2446, 0.4418], ["Y", "2i", 0.2299, 0.2415, 0.9378], ["Mn", "2i", 0.2611, 0.744, 0.8227], ["Se", "2i", 0.0126, 0.521, 0.2226], ["Se", "2i", 0.243, 0.9414, 0.0953], ["Se", "2i", 0.2523, 0.9326, 0.6363], ["Se", "2i", 0.4869, 0.5215, 0.2168]], "relaxed_in": "r²SCAN+rVV10", "before_relaxation": {"source": "a calculated one from the Alexandria database", "space_group": "P2_1/m", "cell": {"a": 6.902, "b": 6.536, "c": 8.953, "beta": 107.79}, "sites": [["Ba", "2e", 0.2487, 0.25, 0.4407], ["Y", "2e", 0.2542, 0.25, 0.9425], ["Mn", "2e", 0.7356, 0.25, 0.8254], ["Se", "2e", 0.9249, 0.25, 0.6392], ["Se", "2e", 0.9366, 0.25, 0.0931], ["Se", "4f", 0.4827, 0.5109, 0.7819]]}}, "values": {"formation_energy_eV_per_atom": -1.702, "energy_above_hull_meV_per_atom": 89, "cohesive_energy_eV_per_atom": 4.68, "band_gap_eV": 0.69, "gap_is_direct": true, "least_direct_gap_eV": 0.69, "density_g_per_cm3": 5.33, "volume_Å3_per_atom": 26.55, "magnetic_order": "antiferromagnetic", "kind_of_order_is_decided_in_this_method": true, "net_moment_μB_per_formula_unit": 0.0, "dimensions_of_bonding": 3, "is_polar": false, "nearest_neighbours_Å": {"Mn–Se": 2.42, "Y–Se": 2.89, "Ba–Se": 3.19}, "neighbours": {"Ba": "8 Se at 3.19 to 3.51 Å", "Y": "8 Se (7 at 2.89 to 3.13 and 1 at 3.52 Å) and 1 Mn at 3.37 Å", "Mn": "4 Se (3 at 2.42 and 1 at 2.43 Å) and 1 Y at 3.37 Å [MnSe₄, with angles of 84 to 119°]", "Se1 and Se4": "1 Mn at 2.42 Å, 2 Y at 2.96 to 3.08 Å and 2 Ba at 3.38 to 3.51 Å", "Se2": "1 Mn at 2.42 Å, 3 Y (1 at 2.89, 1 at 3.13 and 1 at 3.52 Å) and 1 Ba at 3.19 Å", "Se3": "1 Mn at 2.43 Å, 1 Y at 2.91 Å and 3 Ba (1 at 3.20, 1 at 3.30 and 1 at 3.35 Å)"}, "shortest_distances_of_other_pairs_Å": {"Ba–Mn": 3.85}, "lowest_mixture_of_other_formulas": [{"formula": "BaY2Se4", "space_group": "Pnma", "share_of_atoms": 0.5, "formation_energy_eV_per_atom": -2.323, "structure_is_from": "the Materials Project"}, {"formula": "MnSe2", "space_group": "P-3m1", "share_of_atoms": 0.214, "formation_energy_eV_per_atom": -0.685, "structure_is_by_analogy": true}, {"formula": "Ba2MnSe3", "space_group": "Pnma", "share_of_atoms": 0.214, "formation_energy_eV_per_atom": -1.942, "structure_is_from": "the Materials Project"}, {"formula": "MnSe", "space_group": "P6_3/mmc", "share_of_atoms": 0.071, "formation_energy_eV_per_atom": -0.93, "structure_is_from": "the Materials Project"}], "energy_above_that_mixture_meV_per_atom": 89}, "notes_on_the_results": {"notes": ["The crystal's relaxation began in space group P2_1/m with 14 atoms in the primitive cell, and didn't keep that symmetry.", "Through its 8 Se, Ba shares faces with 2 Y, edges with 4 Ba, 2 Y and 3 Mn, and corners with 2 Ba, 4 Y and 2 Mn. Through its 8 Se, Y shares faces with 2 Ba, edges with 2 Ba, 4 Y and 4 Mn, and corners with 4 Ba and 2 Y. Through its 4 Se, Mn shares edges with 3 Ba and 4 Y, and corners with 2 Ba.", "The formation energy is relative to bcc Ba, hcp Y (ferromagnetic in r²SCAN+rVV10, unlike the real metal; the moments lower that metal by about 40 meV per Y atom), antiferromagnetic δ-Mn (lower in r²SCAN+rVV10 than its usual form) and trigonal Se.", "The MnSe₂ in the mixture lies 50 meV per atom below a measured form, which is in space group Pa-3 (COD 1010097)."], "on_the_method": {"known_error": "On compounds with a large volume per atom in our tests, it missed measured formation enthalpies by 0.06 eV per atom and volumes by 1.7% on average. Its competing phases and elements may have used any of our builds. Put on one zero, their energies agreed within 0.13 meV per atom in nine of ten, but about one magnetic run in fifty ended in another state."}}, "run_times": {"relaxation_and_ground_state": ["The learned potential PET-OMat, first guess at the structure, which DFT may not use (14 atoms): 14 s on 4 vCPUs (AMD EPYC).", "r²SCAN+rVV10 single point (14 atoms, 24 k-points, spin-polarised): 18 s on 4 vCPUs (AMD EPYC).", "r²SCAN+rVV10 single point, 26 runs (spin-polarised): from 13 s (14 atoms, 120 k-points, light settings) to 46 s (28 atoms, 72 k-points, light settings) on 16 vCPUs (AMD EPYC), summing to 12 min.", "r²SCAN+rVV10 relaxation, 2 runs (spin-polarised): 39 s (14 atoms, 96 k-points, 6 steps) and 2.0 min (28 atoms, 36 k-points, 11 steps) on 16 vCPUs (AMD EPYC).", "r²SCAN+rVV10 single point with band energies, 4 runs (28 atoms, 60 k-points, spin-polarised): from 43 s (bands at 15 k-points) to 2.2 min (bands at 98 k-points) on 16 vCPUs (AMD EPYC), summing to 5.6 min.", "Together these used 5.4 vCPU-hours."]}}